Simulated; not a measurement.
{"material": "amorphous Si₇₀Al₂₂Zr₈ oxynitride with 44% N", "nominal_atomic_percent": {"Al": 8.63, "N": 26.74, "O": 34.03, "Si": 27.46, "Zr": 3.14}, "how_its_cells_were_made": "The learned potential PET-MAD-S 1.6 cooled 6 melts of about 99 atoms (starting temperature 3800 to 4200 K) at 83 to 92 K/ps, with its pressure corrected to DFT's, to 45% of their starting temperature, and then to 300 K in a few ps. VASP, in r²SCAN+rVV10 without spin, then relaxed each glass's atoms and volume at 0 K. Springs kept the hot anions from pairing. So fast a quench leaves more disorder than a real glass has, and the composition may really crystallise or unmix.", "cell": "Number 2 of 6. One cell's values scatter about the glass's.", "atoms_in_the_cell": {"Al": 8, "N": 26, "O": 33, "Si": 27, "Zr": 3}, "structure": {"method": "A learned potential's quench, last relaxed in r²SCAN+rVV10 by our DFT code.", "cubic_cell_side_angstrom": 10.497, "positions_angstrom": {"Al": [[0.7, 4.74, 1.13], [2.85, 3.7, 7.74], [5.17, 7.14, 6.76], [1.25, 8.09, 2.04], [10.1, 10.11, 3.04], [0.91, 1.6, 6.44], [6.34, 8.18, 9.33], [7.19, 1.28, 2.0]], "N": [[5.02, 8.67, 3.61], [3.37, 3.51, 3.86], [0.89, 7.71, 6.44], [6.4, 6.88, 5.33], [0.98, 10.49, 5.51], [8.79, 3.52, 8.89], [8.9, 0.7, 3.86], [1.49, 9.96, 2.77], [7.25, 2.43, 0.55], [2.55, 4.82, 1.93], [9.54, 8.8, 4.49], [6.84, 9.6, 5.0], [4.57, 4.24, 7.87], [7.7, 7.69, 2.85], [5.16, 2.46, 5.81], [1.46, 0.24, 0.07], [7.39, 7.73, 0.33], [2.42, 2.6, 6.37], [9.58, 9.56, 1.36], [10.06, 9.03, 8.98], [8.84, 5.77, 4.5], [9.19, 9.99, 6.65], [3.45, 0.79, 4.47], [5.12, 6.88, 1.61], [7.17, 4.55, 6.78], [5.71, 6.75, 8.42]], "O": [[7.59, 2.14, 5.46], [2.56, 8.02, 8.66], [4.58, 8.97, 7.02], [2.89, 7.41, 1.92], [6.49, 4.31, 4.3], [3.73, 5.63, 10.14], [6.13, 1.89, 3.23], [3.55, 6.66, 6.4], [3.04, 0.12, 8.35], [9.77, 5.13, 1.99], [0.16, 7.2, 2.98], [2.97, 1.8, 1.71], [0.62, 1.43, 8.21], [1.54, 4.86, 7.94], [4.9, 3.67, 1.46], [2.83, 8.74, 4.86], [6.5, 2.29, 8.29], [0.53, 3.14, 0.52], [10.1, 2.51, 5.79], [2.28, 6.25, 4.35], [9.36, 6.03, 7.96], [8.52, 0.8, 9.17], [8.89, 3.23, 3.5], [1.0, 8.09, 0.34], [4.84, 9.08, 9.65], [7.12, 5.09, 1.7], [2.5, 2.63, 9.22], [6.19, 4.65, 9.92], [6.97, 10.13, 1.63], [3.77, 9.78, 1.52], [0.72, 4.25, 3.93], [7.32, 9.16, 8.33], [0.62, 5.59, 10.12]], "Si": [[2.17, 10.2, 4.4], [2.22, 4.78, 3.73], [8.41, 10.03, 5.12], [8.74, 9.88, 8.3], [7.76, 2.22, 9.36], [7.99, 8.92, 1.37], [6.51, 8.12, 4.17], [3.53, 2.37, 5.18], [6.33, 2.72, 4.59], [0.06, 9.12, 6.0], [3.52, 3.26, 2.17], [6.41, 3.89, 0.82], [3.65, 6.04, 1.19], [9.02, 2.15, 4.71], [2.33, 7.3, 5.62], [9.68, 4.63, 3.49], [5.83, 3.34, 7.22], [5.0, 5.39, 9.05], [1.96, 1.08, 9.11], [7.24, 5.41, 5.25], [6.83, 6.67, 1.52], [9.24, 7.28, 3.75], [4.32, 8.36, 2.14], [0.18, 9.48, 10.47], [2.46, 0.27, 1.47], [8.37, 4.82, 7.94], [3.72, 9.12, 8.51]], "Zr": [[4.83, 10.0, 5.27], [0.75, 7.08, 8.66], [0.4, 3.64, 9.16]]}}, "density": {"method": "The volume that VASP's r²SCAN+rVV10 gave after the learned potential's quench.", "known_error": "It was 4% from the measured density (root mean square) in 45 oxide glasses and dense films.", "g_per_cm3": 3.07}, "thermal_conductivity": {"method": "Calculated by the harmonic theory of Allen and Feldman, in r²SCAN+rVV10 without spin, by our plane-wave PAW DFT code. That relaxed the cell's atoms again at its volume, to 0.003 eV/Å, and found its force constants by perturbation theory, at 500 eV and Γ. They were interpolated to 4×4×4 wavevectors, with the long-ranged forces of the Born charges. A mode's diffusivity sums its couplings to the others by the heat flux, and we gave that sum's delta function a Gaussian's standard deviation of 1.6 meV, which is four spacings of the lower half of the modes. The modes have Bose–Einstein statistics, and the structure is frozen at every temperature. Anharmonicity, the long free paths of sound waves, any electrons' heat and a film's interfaces are left out.", "known_error": "It usually reads low, and it failed its check on films. For about 55 bulk oxide glasses at room temperature, it gave a median 0.8 of the measured value, and 0.65 to 1.1 for eight in ten. About a quarter of those were measured as diffusivities, which we multiplied by our own heat capacities. For 19 oxide and nitride films the median was 0.8 too, but that range was 0.5 to 1.6, and it predicted the changes between one laboratory's films no better than assuming none. In–Zn and In–Ga–Zn oxides read 0.45 to 0.75, and no oxide of Hf or Zr could be checked. Other temperatures are nearly unchecked, and the cold values can be much lower still, as Si₃N₄'s was at 100 K.", "at_300_k_w_per_m_k": 1.12, "along_x_y_and_z_at_300_k_w_per_m_k": [1.15, 1.15, 1.07], "by_temperature_w_per_m_k": {"100 K": 0.471, "150 K": 0.712, "200 K": 0.89, "250 K": 1.02, "300 K": 1.12, "400 K": 1.26, "500 K": 1.35, "600 K": 1.4}}, "dielectric_response": {"method": "Perturbation theory in r²SCAN+rVV10 by our DFT code, on a shifted 2×2×2 mesh, with the ions' part from the harmonic modes at Γ. One soft mode can dominate that part in a cell.", "known_error": "These weren't themselves checked against measurements. In 356 oxide cells both constants were a median 2% above those of a method in VASP, whose static constant erred by about 25% against measured oxides. That one was 1.6 to 1.8 times too high for five of nine films with much La or Zr, and only 0.4 to 0.6 of the four highest measured constants, those of Nb₂O₅, SrTa₂O₆, LaLuO₃ and a bismuth borate.", "electronic_dielectric_constant": 3.36, "static_dielectric_constant": 8.52, "mean_born_charges_e": {"Al": 2.75, "N": -2.3, "O": -1.93, "Si": 3.25, "Zr": 4.53}}, "run_times": ["r²SCAN+rVV10 relaxation, perturbation theory with a field and Allen–Feldman sums in our DFT code (97 atoms): 343 s on 16 vCPUs (AMD EPYC)."]}